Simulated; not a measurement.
{"formula": "NaMgMn2O4", "space_group": "P-1", "property": "refractive index and optical absorption", "method": {"name": "r²SCAN+U by independent particles, moved to HSE06's gap, without excitons, local fields, phonons or spin–orbit coupling", "program": "our DFT code", "known_error": "We have no test on magnets, and in our tests on 54 other crystals with direct gaps over 1.2 eV, it missed the refractive index measured below the gap by 3% on average."}, "notes": ["In a magnet one shift for all transitions is crude, and those within an ion's own shell, which colour many such crystals, are missing.", "The onsets share the error of HSE06's gap. In our tests on 44 magnetic insulators of 3d metals, HSE06 missed the measured gap, mostly an edge of absorption, by 0.7 eV on average, and was usually too wide.", "The remaining notes are on the crystal's structure and ground state.", "In our tests on oxides of divalent Mn or Ni, the gap in r²SCAN with a U was mostly too narrow, by up to 1.8 eV.", "r²SCAN+U can choose the wrong magnetic order, or give one to a crystal that really has none."], "structure": {"cell": {"a": 3.097, "b": 5.25, "c": 5.348, "alpha": 107.21, "beta": 92.16, "gamma": 92.4}, "sites": [["Na", "1a", 0, 0, 0], ["Mg", "1f", 0.5, 0, 0.5], ["Mn", "1e", 0.5, 0.5, 0], ["Mn", "1g", 0, 0.5, 0.5], ["O", "2i", 0.0034, 0.2569, 0.7199], ["O", "2i", 0.4553, 0.7301, 0.7219]], "relaxed_in": "r²SCAN+U (U = 1.7 eV on Mn)", "starting_structure": "a calculated one from the Materials Project"}, "values": {"refractive_index_at_long_wavelengths": 1.93, "electronic_permittivity": 3.71, "refractive_index_at_589_nm": 1.98, "refractive_index_at_589_nm_by_polarisation": {"at 51° from a": 1.86, "at 36° from b": 2.0, "at 39° from a": 2.07}, "birefringence_at_long_wavelengths": 0.176, "birefringence_at_589_nm": 0.205, "abbe_number": 23, "onset_of_direct_absorption_at_1_per_μm_eV": 3.22, "onset_above_band_gap_eV": 0.41, "onset_of_direct_absorption_at_10_per_μm_eV": 4.96, "direct_absorption_at_589_nm_per_μm": 0, "efficiency_of_an_ideal_solar_cell_0.5_μm_thick_by_direct_absorption_percent": 2.2}, "ground_state": {"method": "r²SCAN+U", "program": "our DFT code", "energy_above_hull_meV_per_atom": 33, "magnetic_order": "antiferromagnetic"}, "repeats": [{"of": "an absorption spectrum", "report": ["Optical spectrum by independent particles, in VASP with r²SCAN+U, on the structure that r²SCAN+U relaxed in our DFT code, without excitons, local fields, phonons or spin–orbit coupling. It takes from our DFT code what the highest bands add to ε₁. VASP's own direct gap at our DFT code's k-point is 1.89 eV, against 1.87 in our DFT code. VASP's spectrum is moved to the first run's gaps in HSE06, which weren't repeated here.", "It gives: Kane energy of the transition across the least direct gap, 0.00 eV; photon energy at which absorption reaches 1 per μm, 3.23 eV; height of the onset of absorption above the band gap, 0.42 eV; absorption coefficient at 589 nm, 0.00 per μm; spread of the onset of absorption between polarisations, 0.13 eV; refractive index at 589 nm, 1.97; birefringence at 589 nm, 0.194; electronic permittivity by independent particles, 3.70; Abbe number, 24.7; long-wave birefringence by independent particles, 0.168; limiting solar efficiency of a film 500 nm thick, 2.1%."]}], "notes_on_the_results": {"notes": ["Every transition is moved up by 1.35 eV, which makes the least direct gap 3.22 eV, as in HSE06. The band gap in HSE06 is 2.81 eV, and without phonons nothing is absorbed between the two.", "The transition across r²SCAN+U's least direct gap is forbidden or nearly so: its Kane energy 2|p|²/m is under 0.01 eV. No transition at that point up to 3.0 eV higher has a mean Kane energy of 1 eV.", "Some polarisation reaches 1 per μm at 3.22 eV, and at 3.32 eV all of them do, a spread of 0.09 eV. The first polarisation lies at 37° from b and the last nearly perpendicular to the ab plane, 79° apart.", "Up to 10 eV, the mean ε₂, smoothed by 0.1 eV, has peaks of 0.60 at 3.5 eV, 2.7 at 5.6 eV, 3.7 at 7.7 eV and 4.2 at 8.6 eV.", "Sunlight (AM1.5G) offers 3.0 mA/cm² above the band gap of 2.81 eV, of which a film 500 nm thick on a mirror, with no reflection at its front, absorbs 1.0 by direct transitions. With only the radiative loss of a perfect absorber with that gap, a film's efficiency would be 2.2%. With so indirect a gap a real film also absorbs with a phonon's help, as silicon does, and could be far more efficient."]}, "run_times": {"this_property": ["Our DFT code, HSE06 single point with band energies (16 atoms, 48 k-points, bands at 6 k-points, spin-polarised): 46 s on 16 vCPUs (Intel Xeon).", "Our DFT code, r²SCAN+U single point with independent-particle optics (16 atoms, 252 k-points, 134 bands, k·p interpolation between the k-points, spin-polarised): 97 s on 16 vCPUs (Intel Xeon).", "Our DFT code, r²SCAN+U single point with independent-particle optics (16 atoms, 252 k-points, 1 k-point for the optics, 42 empty bands, spin-polarised): 33 s on 16 vCPUs (Intel Xeon).", "Together these used 47 vCPU-minutes."]}}